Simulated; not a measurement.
{"formula": "Ca3SnSi2O9", "space_group": "P2_1/c", "property": "relaxed structure and formation energy", "method": {"name": "r²SCAN", "program": "dft", "known_error": "On oxides and halides in our tests, it missed measured formation enthalpies by 0.07 eV per atom and volumes by 1% on average. Its competing phases and elements may have used any of our builds. Put on one zero, their energies agreed within 0.13 meV per atom in nine of ten, but about one magnetic run in fifty ended in another state."}, "notes": ["A learned potential took the relaxation's first steps, and DFT finished it. No distortion of lower symmetry was looked for, except any that an order of spins or orbitals brings, so the crystal may be unstable against one.", "The values with spin–orbit coupling rest on a further run, with no atom moved. All the others leave it out.", "The hull is built from a list of measured and predicted phases of these elements, in the same method. Most of those were relaxed by a learned potential and then loosely by DFT, which in a few left the potential's cell as it was.", "A label such as Ca1 counts that element's sites, in the structure's order.", "Our list of phases has no other structure of this formula, so none was compared.", "The gap in r²SCAN is typically 20 to 30% too narrow, by our tests."], "structure": {"cell": {"a": 7.339, "b": 10.062, "c": 10.42, "beta": 91.22}, "sites": [["Ca", "4e", 0.1187, 0.1645, 0.0831], ["Ca", "4e", 0.3636, 0.08, 0.3899], ["Ca", "4e", 0.3722, 0.6944, 0.4035], ["Sn", "4e", 0.1193, 0.5591, 0.1174], ["Si", "4e", 0.1678, 0.6247, 0.685], ["Si", "4e", 0.4004, 0.137, 0.8043], ["O", "4e", 0.0846, 0.0025, 0.2596], ["O", "4e", 0.0899, 0.1168, 0.5093], ["O", "4e", 0.103, 0.7312, 0.2379], ["O", "4e", 0.1458, 0.6058, 0.5333], ["O", "4e", 0.3025, 0.5006, 0.2618], ["O", "4e", 0.3393, 0.6097, 0.0173], ["O", "4e", 0.3539, 0.2322, 0.2199], ["O", "4e", 0.3803, 0.169, 0.9542], ["O", "4e", 0.3836, 0.6078, 0.7316]], "relaxed_in": "r²SCAN", "before_relaxation": {"source": "a calculated one from the Materials Project", "space_group": "P2_1/c", "cell": {"a": 7.416, "b": 10.201, "c": 10.535, "beta": 91.2}, "sites": [["Ca", "4e", 0.1194, 0.1667, 0.0835], ["Ca", "4e", 0.3638, 0.0793, 0.3887], ["Ca", "4e", 0.3719, 0.6957, 0.4044], ["Sn", "4e", 0.1202, 0.5585, 0.1179], ["Si", "4e", 0.167, 0.6255, 0.6842], ["Si", "4e", 0.4012, 0.1368, 0.8053], ["O", "4e", 0.0842, 0.0024, 0.2575], ["O", "4e", 0.0909, 0.1167, 0.5083], ["O", "4e", 0.1036, 0.7312, 0.239], ["O", "4e", 0.1442, 0.6091, 0.5325], ["O", "4e", 0.3045, 0.501, 0.2632], ["O", "4e", 0.3409, 0.6085, 0.0173], ["O", "4e", 0.3546, 0.2332, 0.2205], ["O", "4e", 0.3806, 0.169, 0.9549], ["O", "4e", 0.3828, 0.6073, 0.7305]]}}, "values": {"formation_energy_eV_per_atom": -3.029, "energy_above_hull_meV_per_atom": 0, "cohesive_energy_eV_per_atom": 5.99, "band_gap_eV": 4.39, "gap_is_direct": false, "least_direct_gap_eV": 4.43, "density_g_per_cm3": 3.79, "volume_Å3_per_atom": 12.82, "magnetic_order": "none", "formation_energy_with_spin_orbit_eV_per_atom": -3.028, "band_gap_with_spin_orbit_eV": 4.39, "least_direct_gap_with_spin_orbit_eV": 4.43, "dimensions_of_bonding": 3, "is_polar": false, "nearest_neighbours_Å": {"Si–O": 1.6, "Sn–O": 2.01, "Ca–O": 2.32}, "neighbours": {"Ca1 and Ca3": "7 O at 2.32 to 2.78 Å", "Ca2": "8 O (7 at 2.33 to 2.61 and 1 at 3.05 Å) and 1 Si at 3.00 Å", "Sn": "6 O at 2.01 to 2.14 Å [SnO₆ octahedron, angles 79 to 102°]", "Si1 and Si2": "4 O at 1.60 to 1.66 Å [SiO₄ tetrahedron, angles 98 to 117°]", "O1 and O3": "1 Si at 1.62 to 1.63 Å, 1 Sn at 2.07 to 2.14 Å (Si–O–Sn 120 to 143°) and 2 Ca at 2.47 to 2.62 Å", "O2": "2 Sn at 2.09 and 2.11 Å (100° apart) and 2 Ca at 2.34 and 2.41 Å", "O4": "1 Si at 1.60 Å and 3 Ca (2 at 2.34 and 1 at 2.78 Å)", "O5": "1 Si at 1.62 Å, 1 Sn at 2.08 Å (Si–O–Sn 136°) and 2 Ca at 2.49 and 3.05 Å", "O6": "1 Sn at 2.01 Å and 3 Ca (1 at 2.32, 1 at 2.33 and 1 at 2.39 Å)", "O7 and O8": "1 Si at 1.60 to 1.62 Å and 3 Ca at 2.32 to 2.61 Å", "O9": "2 Si at 1.66 Å (146° apart) and 2 Ca at 2.52 and 2.68 Å"}, "shortest_distances_of_other_pairs_Å": {"Si–Si": 3.17, "Sn–Sn": 3.21, "Sn–Si": 3.28, "Ca–Sn": 3.31, "Ca–Ca": 3.42}, "lowest_mixture_of_other_formulas": [{"formula": "Ca8Si5O18", "space_group": "Pbcn", "share_of_atoms": 0.517, "formation_energy_eV_per_atom": -3.312, "structure_is_from": "the Materials Project"}, {"formula": "CaSnSiO5", "space_group": "C2/c", "share_of_atoms": 0.4, "formation_energy_eV_per_atom": -2.752, "structure_is_from": "the Materials Project"}, {"formula": "CaSnO3", "space_group": "Pnma", "share_of_atoms": 0.083, "formation_energy_eV_per_atom": -2.5, "structure_is_from": "the Materials Project"}], "energy_above_that_mixture_meV_per_atom": -9}, "notes_on_the_results": {"notes": ["Through its 7 O, Ca1 shares edges with 5 Ca, 1 Sn and 1 Si, and corners with 1 Ca, 2 Sn and 4 Si. Through its 8 O, Ca2 shares edges with 6 Ca, 3 Sn and 3 Si. Through its 7 O, Ca3 shares edges with 5 Ca, 1 Sn and 2 Si, and corners with 1 Ca, 1 Sn and 3 Si. Through its 6 O, Sn shares edges with 5 Ca and 1 Sn, and corners with 3 Ca and 3 Si. Through its 4 O, Si1 shares edges with 3 Ca, and corners with 3 Ca, 2 Sn and 1 Si (Si–O–Si 146°). Through its 4 O, Si2 shares edges with 3 Ca, and corners with 4 Ca, 1 Sn and 1 Si (Si–O–Si 146°).", "The formation energy is relative to fcc Ca, grey Sn, diamond Si and O₂ molecules.", "The relaxed crystal is itself among the listed phases, one from the Materials Project, and the Materials Project or the COD lists a sample in its space group.", "No moments survive from a start with parallel spins.", "The band gap is indirect, from a point near k = (0.5, 0.22, 0) to Γ. The least direct gap lies at Γ. Here k is in the reciprocal axes of the conventional cell."]}, "run_times": {"relaxation_and_ground_state": ["The learned potential PET-MAD, first guess at the structure, which DFT may not use (60 atoms): 22 s on 4 vCPUs (AMD EPYC).", "r²SCAN single point, 3 runs (60 atoms): from 11 s (12 k-points) to 34 s (54 k-points) on 16 vCPUs (AMD EPYC), summing to 64 s.", "r²SCAN relaxation (60 atoms, 12 k-points, 5 steps): 18 s on 16 vCPUs (AMD EPYC).", "r²SCAN single point with band energies, 2 runs (60 atoms, 12 k-points): 23 s (bands at 14 k-points) and 61 s (bands at 60 k-points) on 16 vCPUs (AMD EPYC).", "r²SCAN+SOC single point with band energies (60 atoms, 12 k-points, bands at 15 k-points): 71 s on 16 vCPUs (AMD EPYC).", "Together these used 65 vCPU-minutes."]}}